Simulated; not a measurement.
{"formula": "BaZrSe3", "space_group": "Pm-3m", "property": "refractive index and optical absorption", "method": {"name": "r²SCAN+rVV10 by independent particles, moved to HSE06's gap, without excitons, local fields, phonons or spin–orbit coupling", "program": "dft", "known_error": "In our tests on 54 crystals with direct gaps over 1.2 eV, it missed the refractive index measured below the gap by 3% on average, while Abbe numbers were about a quarter too high, and absorption near the edge was often only half the measured."}, "caution": "Some of these results are doubtful; see the notes after them.", "values": {"refractive_index_at_long_wavelengths": 3.18, "electronic_permittivity": 10.1, "refractive_index_at_589_nm": 3.46, "abbe_number": null, "onset_of_direct_absorption_at_1_per_μm_eV": 1.18, "onset_above_band_gap_eV": 0.51, "onset_of_direct_absorption_at_10_per_μm_eV": 1.61, "direct_absorption_at_589_nm_per_μm": 20, "efficiency_of_an_ideal_solar_cell_0.5_μm_thick_by_direct_absorption_percent": 14.6}, "structure": {"cell": {"a": 5.238}, "sites": [["Ba", "1a", 0, 0, 0], ["Zr", "1b", 0.5, 0.5, 0.5], ["Se", "3c", 0, 0.5, 0.5]], "relaxed_in": "r²SCAN+rVV10", "starting_structure": "a calculated one from the Alexandria database"}, "ground_state": {"method": "r²SCAN+rVV10", "program": "dft", "energy_above_hull_meV_per_atom": 93, "magnetic_order": "none"}, "notes_on_the_results": {"notes": ["Every transition is moved up by 0.33 eV, which makes the least direct gap 1.16 eV, as in HSE06. The band gap in HSE06 is 0.68 eV, and without phonons nothing is absorbed between the two.", "The transition across r²SCAN+rVV10's least direct gap, at Γ, is allowed: its Kane energy 2|p|²/m is 1.58 eV, as a mean over polarisations. Several states lie at each end, and the Kane energy is summed over those at one end.", "Up to 8 eV, the mean ε₂, smoothed by 0.1 eV, has peaks of 15 at 3.2 eV, 7.0 at 5.3 eV and 7.1 at 6.3 eV.", "Light of 589 nm lies above the direct gap, so the index there is the real part of a complex one, which we haven't tested and which can change fast with the wavelength. The index doesn't rise from 656 nm to 486, where it is 3.45 and 3.42, so it has no Abbe number.", "Sunlight (AM1.5G) offers 61.1 mA/cm² above the band gap of 0.68 eV, of which a film 500 nm thick on a mirror, with no reflection at its front, absorbs 40.6 by direct transitions. With only the radiative loss of a perfect absorber with that gap, a film's efficiency would be 14.6%. With so indirect a gap a real film also absorbs with a phonon's help, as silicon does, and could be far more efficient.", "Spin–orbit coupling, which is left out, narrows the least direct gap by 0.19 eV, and may move the onsets by as much.", "The onsets share the error of HSE06's gap. In our tests on 27 semiconductors to which it gave under 1 eV, HSE06 missed the measured gap by 0.2 eV on average.", "The remaining notes are on the crystal's structure and ground state.", "The crystal lies 93 meV per atom above another structure of this formula, one from the Materials Project in space group Pnma.", "In r²SCAN+rVV10, a gap as narrow as this crystal's is often half the real one, or less."]}, "run_times": {"this_property": ["HSE06 single point with band energies (5 atoms, 5×5×5 k-mesh, bands at 3 k-points): 8 s on 16 vCPUs (AMD EPYC).", "r²SCAN+rVV10 single point with independent-particle optics (5 atoms, 256 k-points, 72 bands, k·p interpolation between the k-points): 27 s on 4 vCPUs (Intel Xeon).", "r²SCAN+rVV10 single point with independent-particle optics (5 atoms, 256 k-points, 1 k-point for the optics, 19 empty bands): 17 s on 4 vCPUs (Intel Xeon).", "Together these used 5.1 vCPU-minutes."]}}